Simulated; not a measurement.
{"formula": "LiY(CN2)2", "space_group": "Pbcn", "property": "Seebeck coefficient against doping and temperature", "of": {"carriers": "holes"}, "method": {"name": "Boltzmann equation at a constant relaxation time, on HSE06's bands with spin–orbit coupling, as our own script fitted them to its levels and r²SCAN's", "program": "The DFT code and BoltzTraP2 26.3.1", "known_error": "In our only tests with gaps over 1 eV in r²SCAN, on three oxides and TiCoSb, whose gaps reach 2.2 eV, it fell short of all 14 measured coefficients, typically by a third. Our checks add no k-points between the lines that a note describes, so a value can occasionally be off by several times what they show, above all where many bands cross near an edge, as in a supercell."}, "notes": ["Each mass is that of one parabolic band with as many holes and the same conductivity or Seebeck coefficient.", "The values without an axis are for grains of all orientations side by side.", "While one sign of carrier conducts, the coefficient depends on how the relaxation time changes with energy, and not on its length. The second set of values has scattering in proportion to the density of states, which in doped crystals missed measurements by more, nearly always falling short, and sometimes had the wrong sign.", "Doping only moves the Fermi level in the static crystal's bands, which is crude at 10²¹ per cm³. Phonon drag and polarons are left out, and whether the crystal can be so doped or so heated isn't calculated.", "The remaining notes are on the crystal's structure and ground state.", "The gap in r²SCAN is typically 20 to 30% too narrow, by our tests."], "caution": "Some of these results are doubtful; see the notes after them.", "values": {"net_doping_per_cm3": [1e+18, 1e+19, 1e+20, 1e+21], "seebeck_coefficient_microvolt_per_K": {"300 K": [611, 414, 228, 93], "600 K": [730, 532, 338, 165], "900 K": [790, 592, 395, 207]}, "seebeck_coefficient_with_scattering_by_density_of_states_microvolt_per_K": {"300 K": [521, 326, 149, 22], "600 K": [638, 440, 247, 84], "900 K": [708, 510, 314, 136]}, "seebeck_coefficient_by_axis_microvolt_per_K": {"a": {"300 K": [604, 408, 223, 102], "600 K": [739, 541, 347, 180], "900 K": [804, 606, 409, null]}, "b": {"300 K": [608, 412, 227, 85], "600 K": [719, 521, 326, 149], "900 K": [774, 576, 379, 190]}, "c": {"300 K": [622, 425, 235, 91], "600 K": [730, 532, 336, 160], "900 K": [785, 586, 389, 200]}}, "conductivity_over_relaxation_time_1e18_per_ohm_m_s": {"300 K": [0.015, 0.15, 1.5, 12], "600 K": [0.012, 0.12, 1.1, 9.8], "900 K": [0.0092, 0.092, 0.91, 8.3]}, "conductivity_over_relaxation_time_by_axis_1e18_per_ohm_m_s": {"a": {"300 K": [0.019, 0.18, 1.8, 13], "600 K": [0.014, 0.14, 1.4, 12], "900 K": [0.012, 0.12, 1.2, null]}, "b": {"300 K": [0.014, 0.14, 1.3, 11], "600 K": [0.01, 0.1, 0.99, 8.2], "900 K": [0.0075, 0.075, 0.74, 6.5]}, "c": {"300 K": [0.013, 0.13, 1.3, 11], "600 K": [0.011, 0.11, 1.0, 9.0], "900 K": [0.0083, 0.083, 0.82, 7.4]}}, "fermi_level_below_the_valence_band_top_eV": {"300 K": [-0.11, -0.05, 0.02, 0.12], "600 K": [-0.3, -0.18, -0.06, 0.09], "900 K": [-0.52, -0.34, -0.16, 0.04]}, "conductivity_mass_in_electron_masses": {"300 K": [1.8, 1.8, 1.9, 2.4], "600 K": [2.4, 2.4, 2.5, 2.9], "900 K": [3.1, 3.1, 3.1, 3.4]}, "seebeck_mass_in_electron_masses": {"300 K": [2.5, 2.5, 2.6, 3.3], "600 K": [3.1, 3.1, 3.2, 3.5], "900 K": [3.3, 3.3, 3.3, 3.4]}, "highest_power_factor_over_relaxation_time_1e10_W_per_m_K2_s": {"300 K": null, "600 K": 27, "900 K": 35}, "doping_at_that_power_factor_per_cm3": {"300 K": null, "600 K": 1e+21, "900 K": 1e+21}, "seebeck_coefficient_at_that_power_factor_microvolt_per_K": {"300 K": null, "600 K": 165, "900 K": 207}, "with_a_coefficient_of_at_least_100_microvolt_per_K": {"highest_power_factor_over_relaxation_time_1e10_W_per_m_K2_s": {"300 K": null}, "doping_at_that_power_factor_per_cm3": {"300 K": null}, "seebeck_coefficient_at_that_power_factor_microvolt_per_K": {"300 K": null}}, "gap_of_these_bands_eV": 4.84}, "structure": {"cell": {"a": 9.826, "b": 7.037, "c": 6.069}, "sites": [["Li", "4c", 0, 0.0999, 0.25], ["Y", "4c", 0, 0.6398, 0.25], ["C", "8d", 0.2465, 0.1105, 0.5788], ["N", "8d", 0.1281, 0.3967, 0.0726], ["N", "8d", 0.1229, 0.1169, 0.5846]], "relaxed_in": "r²SCAN", "starting_structure": "a calculated one from the Materials Project"}, "ground_state": {"method": "r²SCAN", "program": "dft", "energy_above_hull_meV_per_atom": 15, "magnetic_order": "none"}, "notes_on_the_results": {"notes": ["The bands are r²SCAN's, corrected by a fit to HSE06's own levels at 36 k-points. Near the edges the fit misses a point that is left out of it by about 2 meV, on average.", "The bands have a gap of 4.84 eV, against a gap of 4.03 eV in r²SCAN with spin–orbit coupling.", "Within 0.3 eV of their top, the valence bands have maxima at Γ (one valley), at Γ (one valley, 0.02 eV lower), at a point near k = (0.33, 0, 0.5) (2 valleys, 0.23 eV lower), at a point near k = (0.36, 0, 0) (2 valleys, 0.24 eV lower) and further off at other points. Here k is in the reciprocal axes of the conventional cell. Valleys with a barrier of under 15 meV between them count as one. Where two bands cross, the interpolation can make the crossing look like a valley.", "The sums count the calculated bands' states within 1.2 eV of the band edges, with BoltzTraP2's limit on the Fermi function's argument (fd._FD_XMAX) set to 60. For the second set, our script finds the mean squared velocity at each energy in bins of 0.005 meV, on up to eight randomly shifted k-meshes.", "BoltzTraP2 interpolated the bands from 551 k-points that symmetry leaves distinct, and misses further points near the edges by about 2 meV. The crystal's lattice planes lie up to 9.8 Å apart, so each k-point near a band edge was put on a line of 12 across the zone, at right angles to those planes. As a check, the sums were repeated with lines of half as many, and with a Fourier series that is smoother from one line to the next, each time with other random shifts. That changes the given tables of Seebeck coefficients and conductivities by 5% or less, with a coefficient's size taken as at least 86 μV/K and at most 500. Any that it changes by over 5%, or doesn't give, is null, as is an axis's coefficient wherever its conductivity is. So is any mass or power factor that rests on one, or itself changes by over 10%, or whose best doping isn't settled.", "The highest power factor is sought among the dopings of 10¹⁷ to 10²¹ per cm³ that give the coefficient the carriers' own sign, and leave the Fermi level within 0.5 eV of the gap. At 600 and 900 K it is still rising at one of those limits.", "The remaining notes are on the crystal's structure and ground state.", "An estimate puts this formula's other structure higher. It rests on a stored DFT result in the DFT code's r²SCAN+rVV10, shifted by a fit to the scale of the DFT code's r²SCAN. Only the shift depends on a structure that a learned potential relaxed."]}, "run_times": {"this_property": ["r²SCAN+SOC single point with band energies, 6 runs (32 atoms, 24 k-points): from 15 s (bands at 6 k-points) to 67 s (bands at 65 k-points) on 16 vCPUs, summing to 4.0 min.", "Gaussian-process model of a hybrid's correction to the bands, 3 runs: 2 s each on 4 vCPUs (AMD EPYC), summing to 6 s.", "HSE06+SOC single point with band energies, 3 runs (32 atoms, 12 k-points, light settings): from 96 s to 2.2 min (both of those: bands at 9 k-points) on 32 vCPUs, summing to 5.4 min.", "r²SCAN+SOC single point with band energies, 5 runs (32 atoms, 24 k-points): from 69 s to 91 s (both of those: bands at 70 k-points) on 16 vCPUs (Intel Xeon), summing to 6.6 min.", "BoltzTraP2, band interpolation and Boltzmann transport, 3 runs (32 atoms, 21 bands): from 14 s (551 irreducible k-points) to 17 s (458 irreducible k-points) on 4 vCPUs (AMD EPYC), summing to 45 s.", "BoltzTraP2, band interpolation and search for valleys (32 atoms, 21 bands, 209 irreducible k-points): 3 s on 4 vCPUs (AMD EPYC).", "Together these used 5.8 vCPU-hours."]}}